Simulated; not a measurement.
{"formula": "Ba2Si", "space_group": "Pnma", "property": "point defect", "of": {"defect": "C on Si's site"}, "method": {"name": "r²SCAN supercell at one k-point, searched from several starting structures in PBEsol, corrected for its size, and set against HSE06's band edges", "program": "VASP 6.6.1, with our DFT code for the band edges and the permittivity, and pydefect 0.10.1 for the correction"}, "notes": ["Charges from +4 to −2 were calculated, in a supercell of 48 atoms whose images lie 13.2 Å apart. There, at one mean-value k-point, away from Γ, VASP relaxed 25 defect structures with PBEsol, and then, with r²SCAN, the best at each charge that the defect held. A relaxation stops, often at its first step in the second functional, once it is predicted to gain under 4 meV more in the first or 8 meV in the second, and that gain is counted. One that runs out of steps may have up to 50 meV left. The size correction (after Kumagai and Oba) uses a static permittivity of 26 to 39 by axis, from our DFT code's perturbation theory with r²SCAN. That functional gives this crystal a direct gap of only 0.16 eV, so the permittivity is a rough one, from a coarse k-mesh that avoids the points of high symmetry."], "caution": "Some of these results are doubtful; see the notes after them.", "structure": {"cell": {"a": 8.465, "b": 5.411, "c": 10.121}, "sites": [["Ba", "4c", 0.0189, 0.25, 0.1715], ["Ba", "4c", 0.1464, 0.25, 0.5835], ["Si", "4c", 0.2492, 0.25, 0.9003]], "relaxed_in": "r²SCAN", "starting_structure": "a calculated one from the Materials Project"}, "values": {"host_band_gap_eV": 0.3, "stable_charges": [2, 1, 0], "further_charges_may_be_stable": true, "transition_levels": [{"charges": "+2/+1", "above_valence_band_eV": 0.13, "below_conduction_band_eV": 0.18}, {"charges": "+1/0", "above_valence_band_eV": null, "below_conduction_band_eV": null}], "formation_energy_with_fermi_level_at_valence_band_top_eV": {"+3": 1.54, "+2": 1.2, "+1": 1.32, "0": null}, "formation_energy_with_fermi_level_in_mid_gap_eV": 1.48, "growth_for_these_energies": {"favours_the_defect": "most", "chemical_potentials_from_elements_at_0_K_eV": {"C": -0.23, "Si": -1.35}, "in_equilibrium_with": ["elemental Ba", "solid Ba₂C₃ from our own calculations"]}, "unpaired_electrons": {"+2": 2, "+1": 1}}, "ground_state": {"method": "r²SCAN", "program": "our DFT code", "energy_above_hull_meV_per_atom": 0, "magnetic_order": "none"}, "notes_on_the_results": {"notes": ["Aligned by the mean electrostatic potential, HSE06's valence-band top lies 0.18 eV below r²SCAN's, and its conduction-band bottom level with r²SCAN's, whose gap is 0.13 eV with the supercell's settings. Unless it is said below, a deep level stays put while those edges move, so its depth changes by that edge's shift.", "The level (+1/0) isn't given: a further electron may well be held like the one before it, but this method can't show how deeply. It isn't known whether the defect can turn negative.", "At a charge of +1, with one unpaired electron and 41% of the atoms' spin on one C, it has 1 Si at 1.82 Å and 2 Ba at 2.90 to 3.22 Å, where Si had 7 Ba at 3.32 to 3.60 Å (of which 5 Ba are now 5.73 to 6.01 Å away), and lies 3.8 Å off the site. At a charge of +2, with two unpaired electrons and 38% of the atoms' spin on one C, it has 1 Si at 1.81 Å and 2 Ba at 2.95 to 3.23 Å, where Si had 7 Ba at 3.32 to 3.60 Å (of which 5 Ba are now 5.66 to 6.01 Å away), and lies 3.8 Å off the site.", "That near the valence-band top, and at so high a charge, (+2/+1) may not lie in the gap at all, given the error of the correction for the cell's size.", "These further numbers aren't settled. By r²SCAN's own states, at +4, +3, +2, +1 and 0, (+1/0) lies 0.08 eV inside the conduction band. A carrier in a wide orbital is counted from its band edge there, and moves with it from r²SCAN to HSE06. The energy of so spread an electron depends on the cell. At its one k-point, the perfect crystal's lowest empty level lies 0.36 eV above the conduction-band bottom.", "These numbers aren't settled, and are only for information. With the Fermi level at the valence-band top, the formation energy came out at 1.63 eV or less at a charge of 0. A bound isn't a run's energy, but that of the next charge with a weakly bound carrier added.", "With the Fermi level at the valence-band top, the formation energy is 2.30 eV at a charge of +4. By these runs that charge is never stable, and in a larger cell the defect may not keep it.", "At a charge of +3, where it isn't stable, the last carriers may be the band's own, which only so small a cell holds near the defect. The level (+2/+1) lies inside r²SCAN's own valence band, and would leave the gap if it moved with that edge to HSE06's. Each charge's spin was chosen at a k-point that splits degenerate levels, and in PBEsol unless another came close there, so a higher one may be the true one. At a charge of +1 and +2 it has moved so far that it is really an interstitial beside a vacancy. An electron that might trap itself beside it wasn't sought. Only the nearest neighbours are listed, so longer bonds may be left out.", "The remaining notes are on the crystal's structure and ground state.", "In r²SCAN, a gap as narrow as this crystal's is often half the real one, or less."], "on_the_method": {"known_error": "This sort of defect wasn't checked systematically, but donors' levels deeper than 0.1 eV were 0.4 eV from measured ones on average, and anion vacancies' 0.6 eV; formation energies were 0.5 eV off for Schottky and Frenkel pairs, nearly all in halides, and a like calculation of neutral oxygen vacancies was 0.8 eV off."}}, "run_times": {"this_property": ["Our DFT code, r²SCAN single point, 2 runs (12 atoms): 10 s (24 k-points) and 18 s (90 k-points) on 4 vCPUs (Intel Xeon).", "Our DFT code, HSE06 single point with band energies, 2 runs (12 atoms, 32 k-points): 69 s (bands at 2 k-points) and 92 s (bands at 4 k-points) on 32 vCPUs (Intel Xeon).", "Our DFT code, r²SCAN single point with band energies (12 atoms, 54 k-points, bands at 4 k-points): 15 s on 4 vCPUs (Intel Xeon).", "Our DFT code, r²SCAN DFPT permittivity and Born charges with their ground state (12 atoms, 24 k-points): 3.1 min on 16 vCPUs (Intel Xeon).", "Our DFT code, r²SCAN DFPT Γ-point phonons with their ground state (12 atoms, 24 k-points): 5.2 min on 16 vCPUs (Intel Xeon).", "pydefect, finite-size charge corrections, 25 runs: 2 to 3 s each on 4 vCPUs, summing to 51 s.", "Its runs, timed or not, include those on the perfect crystal, and any on an element, but not those behind its hull of competing phases."]}}